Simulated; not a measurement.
{"material": "amorphous Ti₀.₆Nd₀.₄O₁.₈ on InGaP₂", "family": "amorphous insulators on silicon, germanium and other cubic channels", "design": {"channel": "InGaP2", "host": "Ti", "guest": "Nd", "share": 0.4, "nitrogen": 0}, "what": "one cell of amorphous Ti₀.₆Nd₀.₄O₁.₈", "formula": "Nd14Ti21O63", "method": "Quenched from the melt with the learned potential PET-MAD, which also gave the vibrations, and relaxed with its cell in r²SCAN (our DFT code). The gap with vibrations is from one snapshot, so its difference from the gap at rest is noisy. A gap is at Γ. It passes over one filled level for every 20 anions, and up to as many empty ones that are spread over fewer than ten atoms. The optical permittivity is from r²SCAN in VASP.", "check_against_measurements": {"summary": "This method failed its check, against internal photoemission from one group on 12 channels and photoemission from seven groups on silicon. Between channels, a change in the insulator's conduction edge over the channel's valence edge was 0.68 eV off (root mean square), where 0.5 was allowed and predicting no change gives 0.70. A change of insulator was 0.69 eV off for electrons, against 0.64, and 0.87 for holes, against 0.92. Without silica, both were about twice as far off as predicting no change. Against internal photoemission, the conduction edges of insulators other than silica lay 0.5 eV too low on silicon, on average, and 0.5 eV too high on germanium. Barriers for holes were 0.7 eV too high on average, and Al₂O₃'s and HfO₂'s on silicon 0.9 to 2.3 eV too high. Nine of the alloy channels weren't compared, SiGe among them. The channel's gap, which the barrier for electrons subtracts, is unchecked, as are the density, the permittivity and the bonds.", "properties": {}}, "known_limit": "Where our DFT code holds a lanthanide's 4f shell in the core, it uses pslibrary's PAW files with an added f projector. That projector was set by agreement with VASP, so a repeat in VASP isn't wholly independent.", "caveats": ["The learned potential treated Nd as La. DFT has Nd with its 4f shell in the core, so the edges leave out any 4f levels.", "By our own rule, a cell is partly crystallised if its cations' strongest Bragg peak is over half a perfect crystal's. Glassy ones have 0.15 to 0.4 of it, and some lie between.", "The hybrid's gaps of these glasses can miss those of real films by about 2 eV either way. Silica's is 9.9 eV against a measured 8.9 (Afanas'ev and Stesmans, 2000)."], "quench_ps": 14.1, "partly_crystallised": false, "density_g_cm3": 4.869, "optical_permittivity_zz": 4.273, "gap_ev": {"r2scan": 3.507, "hse06": 4.728, "dielectric_dependent_pbe0": 5.341, "dielectric_dependent_pbe0_with_vibrations": 4.949}, "cations": {"Nd": {"anions_around": 7.357, "median_bond_angstrom": 2.445}, "Ti": {"anions_around": 5.0, "median_bond_angstrom": 1.904}}, "largest_force_left_ev_angstrom": 0.013, "structure_from_learned_potential": {"lattice_angstrom": [[11.203, 0.0, 0.0], [0.0, 11.203, 0.0], [0.0, 0.0, 11.203]], "sites_fractional": [["Nd", 0.5229, 0.2808, 0.0054], ["O", 0.6846, 0.958, 0.5153], ["O", 0.226, 0.9615, 0.0976], ["O", 0.8503, 0.5714, 0.1296], ["Nd", 0.6344, 0.8855, 0.9011], ["Ti", 0.7372, 0.1998, 0.8067], ["Ti", 0.7895, 0.9791, 0.661], ["Ti", 0.3031, 0.2356, 0.256], ["O", 0.7482, 0.2616, 0.951], ["O", 0.7421, 0.7487, 0.3184], ["O", 0.4003, 0.3016, 0.3763], ["Ti", 0.9791, 0.4614, 0.2459], ["O", 0.0755, 0.1226, 0.9509], ["O", 0.0407, 0.3557, 0.355], ["O", 0.7415, 0.634, 0.5432], ["Ti", 0.2078, 0.1115, 0.035], ["Ti", 0.4019, 0.0927, 0.8069], ["O", 0.2527, 0.4855, 0.94], ["Nd", 0.0906, 0.6377, 0.8748], ["Ti", 0.6013, 0.1087, 0.5048], ["O", 0.5244, 0.2687, 0.5609], ["O", 0.3005, 0.5549, 0.409], ["O", 0.1603, 0.1979, 0.1703], ["O", 0.5482, 0.1742, 0.8141], ["Ti", 0.3267, 0.7113, 0.4309], ["Nd", 0.9621, 0.3152, 0.9532], ["O", 0.532, 0.5121, 0.6152], ["O", 0.3652, 0.7712, 0.5928], ["Ti", 0.756, 0.274, 0.2925], ["Nd", 0.8184, 0.9489, 0.3256], ["Nd", 0.1239, 0.8374, 0.2432], ["O", 0.1379, 0.3041, 0.8022], ["O", 0.7481, 0.8345, 0.7088], ["O", 0.9245, 0.8391, 0.1697], ["Nd", 0.5187, 0.4706, 0.4062], ["Nd", 0.0937, 0.103, 0.7332], ["O", 0.7207, 0.1459, 0.623], ["Ti", 0.8433, 0.7293, 0.0777], ["O", 0.9361, 0.4861, 0.6099], ["O", 0.8574, 0.3584, 0.1805], ["Nd", 0.1175, 0.5196, 0.5204], ["O", 0.1514, 0.7449, 0.467], ["O", 0.3894, 0.595, 0.1086], ["O", 0.0417, 0.0094, 0.341], ["O", 0.9446, 0.4922, 0.8724], ["Ti", 0.2857, 0.8495, 0.9828], ["Ti", 0.259, 0.3951, 0.7625], ["O", 0.3423, 0.1716, 0.9478], ["O", 0.2662, 0.9758, 0.8614], ["O", 0.5942, 0.6971, 0.8004], ["O", 0.8929, 0.7295, 0.9262], ["O", 0.9183, 0.8118, 0.4568], ["Ti", 0.7071, 0.473, 0.131], ["O", 0.2871, 0.35, 0.5963], ["Ti", 0.3126, 0.8617, 0.7172], ["Nd", 0.8105, 0.5957, 0.7482], ["O", 0.7016, 0.3682, 0.7295], ["O", 0.7311, 0.3744, 0.4091], ["O", 0.8774, 0.1748, 0.3514], ["O", 0.6028, 0.0784, 0.0667], ["O", 0.4956, 0.6859, 0.4154], ["O", 0.0118, 0.7126, 0.6773], ["O", 0.4634, 0.9402, 0.7505], ["O", 0.633, 0.3194, 0.1842], ["O", 0.342, 0.3591, 0.148], ["Ti", 0.0447, 0.8258, 0.5761], ["O", 0.316, 0.1428, 0.6845], ["Nd", 0.5269, 0.7403, 0.2085], ["Nd", 0.4545, 0.6012, 0.9009], ["O", 0.0367, 0.1846, 0.5389], ["Nd", 0.5806, 0.765, 0.591], ["O", 0.1027, 0.4947, 0.1469], ["Ti", 0.2665, 0.4957, 0.0995], ["O", 0.4316, 0.3952, 0.8123], ["O", 0.2, 0.5345, 0.7152], ["O", 0.7611, 0.0336, 0.82], ["Ti", 0.3512, 0.2189, 0.5172], ["O", 0.8998, 0.2228, 0.7694], ["O", 0.3218, 0.7911, 0.2913], ["Ti", 0.0535, 0.1663, 0.3821], ["O", 0.6185, 0.4837, 0.9978], ["O", 0.6459, 0.1423, 0.3435], ["O", 0.3945, 0.1211, 0.1958], ["O", 0.4417, 0.821, 0.008], ["O", 0.2288, 0.1733, 0.4031], ["O", 0.9479, 0.9681, 0.6337], ["O", 0.18, 0.7409, 0.0434], ["Nd", 0.8646, 0.3089, 0.569], ["O", 0.9612, 0.5815, 0.3556], ["O", 0.1736, 0.9145, 0.6467], ["Ti", 0.5523, 0.0716, 0.2139], ["O", 0.4497, 0.0689, 0.4973], ["O", 0.2878, 0.7485, 0.8322], ["Ti", 0.8343, 0.6744, 0.4192], ["O", 0.6882, 0.7718, 0.0633], ["O", 0.5901, 0.93, 0.2628], ["Ti", 0.5445, 0.3739, 0.6879], ["O", 0.6238, 0.5507, 0.2394]]}, "structure_after_r2scan": {"lattice_angstrom": [[10.928, 0.067, 0.089], [0.067, 11.639, -0.035], [0.089, -0.035, 10.813]], "sites_fractional": [["Nd", 0.5163, 0.2766, 0.0024], ["O", 0.6858, 0.9658, 0.5079], ["O", 0.2204, 0.9544, 0.1106], ["O", 0.8487, 0.5779, 0.142], ["Nd", 0.6313, 0.8829, 0.8983], ["Ti", 0.7385, 0.2049, 0.7997], ["Ti", 0.7891, 0.9864, 0.661], ["Ti", 0.3, 0.2426, 0.2561], ["O", 0.7452, 0.2628, 0.9511], ["O", 0.7251, 0.76, 0.3313], ["O", 0.3903, 0.3173, 0.3757], ["Ti", 0.9728, 0.4774, 0.2554], ["O", 0.0706, 0.1163, 0.954], ["O", 0.0201, 0.3904, 0.3834], ["O", 0.7426, 0.6409, 0.5586], ["Ti", 0.2036, 0.0985, 0.0401], ["Ti", 0.4018, 0.0908, 0.8038], ["O", 0.2423, 0.496, 0.941], ["Nd", 0.0842, 0.633, 0.871], ["Ti", 0.6156, 0.1178, 0.4894], ["O", 0.5412, 0.2686, 0.5417], ["O", 0.2985, 0.5526, 0.4251], ["O", 0.1508, 0.1884, 0.1835], ["O", 0.5378, 0.1869, 0.798], ["Ti", 0.3303, 0.7034, 0.4348], ["Nd", 0.9619, 0.3097, 0.9521], ["O", 0.5306, 0.5021, 0.627], ["O", 0.3712, 0.7789, 0.5911], ["Ti", 0.7656, 0.2737, 0.2724], ["Nd", 0.8151, 0.9472, 0.3189], ["Nd", 0.1211, 0.8224, 0.25], ["O", 0.1418, 0.2994, 0.8088], ["O", 0.7413, 0.8503, 0.7108], ["O", 0.9215, 0.8357, 0.17], ["Nd", 0.5187, 0.4715, 0.4122], ["Nd", 0.094, 0.1035, 0.7296], ["O", 0.7373, 0.1502, 0.6072], ["Ti", 0.8432, 0.7264, 0.0766], ["O", 0.9258, 0.4821, 0.6265], ["O", 0.8686, 0.3672, 0.1673], ["Nd", 0.0975, 0.5464, 0.5257], ["O", 0.1494, 0.7495, 0.4632], ["O", 0.3987, 0.5892, 0.1072], ["O", 0.0452, 0.991, 0.3491], ["O", 0.9431, 0.4868, 0.8887], ["Ti", 0.2799, 0.8435, 0.9897], ["Ti", 0.2597, 0.3974, 0.7797], ["O", 0.3372, 0.1652, 0.9488], ["O", 0.2662, 0.9712, 0.8714], ["O", 0.5915, 0.7026, 0.792], ["O", 0.8888, 0.7167, 0.9182], ["O", 0.9103, 0.8246, 0.4643], ["Ti", 0.7097, 0.4762, 0.1211], ["O", 0.3409, 0.3377, 0.6338], ["Ti", 0.3136, 0.8648, 0.7212], ["Nd", 0.7842, 0.5609, 0.7667], ["O", 0.6967, 0.3595, 0.7249], ["O", 0.7369, 0.3635, 0.3998], ["O", 0.8952, 0.1717, 0.3183], ["O", 0.5921, 0.0695, 0.0436], ["O", 0.5, 0.6749, 0.4192], ["O", 0.0231, 0.7104, 0.6731], ["O", 0.4691, 0.9425, 0.7527], ["O", 0.6366, 0.3256, 0.172], ["O", 0.3375, 0.3563, 0.1339], ["Ti", 0.0451, 0.8311, 0.5806], ["O", 0.3091, 0.1257, 0.6759], ["Nd", 0.5294, 0.7343, 0.2106], ["Nd", 0.4518, 0.6039, 0.8936], ["O", 0.0327, 0.1726, 0.5314], ["Nd", 0.5871, 0.7774, 0.588], ["O", 0.1126, 0.5063, 0.1726], ["Ti", 0.2707, 0.4978, 0.1045], ["O", 0.437, 0.4015, 0.8413], ["O", 0.1979, 0.5243, 0.7117], ["O", 0.7453, 0.0432, 0.8187], ["Ti", 0.3659, 0.2165, 0.5175], ["O", 0.9048, 0.2226, 0.7655], ["O", 0.3248, 0.7735, 0.2863], ["Ti", 0.0596, 0.1417, 0.3692], ["O", 0.6386, 0.503, 0.9761], ["O", 0.6622, 0.1337, 0.3179], ["O", 0.3977, 0.134, 0.1917], ["O", 0.4391, 0.8102, 0.0113], ["O", 0.2343, 0.1758, 0.4074], ["O", 0.9529, 0.9675, 0.6517], ["O", 0.1682, 0.739, 0.0466], ["Nd", 0.878, 0.3114, 0.5572], ["O", 0.9594, 0.607, 0.3592], ["O", 0.1761, 0.9175, 0.6463], ["Ti", 0.5509, 0.0628, 0.2007], ["O", 0.4578, 0.0793, 0.4832], ["O", 0.2838, 0.7485, 0.8308], ["Ti", 0.8287, 0.6906, 0.4285], ["O", 0.6879, 0.7731, 0.0636], ["O", 0.5818, 0.9257, 0.2515], ["Ti", 0.5286, 0.3642, 0.6897], ["O", 0.6193, 0.5464, 0.2365]]}, "run_times": ["r²SCAN and HSE06 on the channel's crystal in our DFT code (8 atoms): 85 s on 16 vCPUs (Intel Xeon).", "melt, quench and vibrations of the glass with PET-MAD, 6 runs (98 atoms): 1,600 to 2,170 s each on 4 vCPUs (AMD EPYC).", "r²SCAN relaxation of the glass in our DFT code, 6 runs (98 atoms): 562 to 1,121 s each on 16 vCPUs (Intel Xeon).", "levels of the glass in our DFT code, once with HSE06 and twice with dielectric-dependent PBE0, 6 runs (98 atoms): 408 to 662 s each on 16 vCPUs (Intel Xeon).", "melt and quench of the insulator on the channel with PET-MAD, 10 runs (226 atoms): 522 to 1,366 s each on 16 vCPUs (AMD EPYC, Intel Xeon).", "r²SCAN relaxation of the stack in our DFT code, 10 runs (226 atoms): 330 to 969 s each on 16 vCPUs (AMD EPYC, Intel Xeon)."]}